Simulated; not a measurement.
{"formula": "MnNbF6", "space_group": "Fm-3m", "property": "altermagnetism and spin splitting", "method": {"name": "r²SCAN+U (U = 1.7 eV on Mn)", "program": "dft", "known_error": "Its classing of a given order agreed with a second analysis for all 137 antiferromagnets in our tests, so it is as sure as the calculated order and structure."}, "notes": ["The remaining notes are on the crystal's structure and ground state.", "r²SCAN+U can choose the wrong magnetic order, or give one to a crystal that really has none."], "caution": "The crystal's structure or ground state is in some doubt; see the notes after the results.", "structure": {"cell": {"a": 8.187}, "sites": [["Mn", "4a", 0, 0, 0], ["Nb", "4b", 0.5, 0.5, 0.5], ["F", "24e", 0.2576, 0, 0]], "relaxed_in": "r²SCAN+U (U = 1.7 eV on Mn)", "starting_structure": "a calculated one from the Materials Cloud three-dimensional crystals database, as copied in the data set Massive Atomic Diversity"}, "values": {"is_altermagnet": false, "largest_spin_moment_within_a_sphere_μB": 4.24}, "ground_state": {"method": "r²SCAN+U", "program": "dft", "energy_above_hull_meV_per_atom": 7, "magnetic_order": "antiferromagnetic"}, "notes_on_the_results": {"notes": ["In the calculated order, spins are opposed in 2/3 of the Mn–Nb pairs at 4.09 Å and in 2/3 of the Mn–Mn pairs at 5.79 Å. The real crystal's pattern can be another.", "It isn't an altermagnet, since a translation takes one spin's atoms to the other's, which makes the two spins' bands the same at every k-point. None of the orders that were searched is one.", "The remaining notes are on the crystal's structure and ground state.", "The crystal lies 7 meV per atom above another structure of this formula, a measured one (COD 1507759) in space group R-3.", "A distortion to a lower symmetry shifts atoms by up to 0.05 Å, which is averaged out in the structure that is given.", "The crystal has moments on Nb, which has no U, and in our tests on such compounds the gap in r²SCAN+U was typically a third of HSE06's."]}}